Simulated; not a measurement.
{"formula": "Sc2Cu2Al", "space_group": "P4/mbm", "property": "relaxed structure and formation energy", "method": {"name": "r²SCAN", "program": "dft", "known_error": "On alloys and other crystals with few anions or none in our tests, it missed measured formation enthalpies by 0.05 eV per atom and volumes by 1.5% on average. Its competing phases and elements may have used any of our builds. Put on one zero, their energies agreed within 0.13 meV per atom in nine of ten, but about one magnetic run in fifty ended in another state."}, "notes": ["A learned potential took the relaxation's first steps, and DFT finished it. No distortion of lower symmetry was looked for, except any that an order of spins or orbitals brings, so the crystal may be unstable against one.", "The hull is built from a list of measured and predicted phases of these elements, in the same method. Most of those were relaxed by a learned potential and then loosely by DFT, which in a few left the potential's cell as it was.", "In our tests the cohesive energies of 22 transition metals missed by 0.4 eV per atom on average, and a compound carries its elements' errors in proportion.", "The states at the Fermi level are averaged over about 0.1 eV.", "The formation energy is relative to hcp Sc (ferromagnetic in r²SCAN, unlike the real metal; the moments lower that metal by about 40 meV per Sc atom), fcc Cu and fcc Al.", "Our list of phases has no other structure of this formula, so none was compared."], "structure": {"cell": {"a": 7.009, "c": 3.452}, "sites": [["Sc", "4g", 0.1711, 0.6711, 0], ["Cu", "4h", 0.3737, 0.8737, 0.5], ["Al", "2b", 0, 0, 0.5]], "relaxed_in": "r²SCAN", "before_relaxation": {"source": "a calculated one from the Alexandria database", "space_group": "P4/mbm", "cell": {"a": 7.061, "c": 3.466}, "sites": [["Sc", "4g", 0.1695, 0.6695, 0], ["Cu", "4h", 0.3729, 0.8729, 0.5], ["Al", "2b", 0, 0, 0.5]]}}, "values": {"formation_energy_eV_per_atom": -0.381, "energy_above_hull_meV_per_atom": 22, "cohesive_energy_eV_per_atom": 4.27, "band_gap_eV": 0.0, "states_at_fermi_level_per_eV_per_atom": 0.73, "unenhanced_sommerfeld_coefficient_mJ_per_K2_per_mol_of_atoms": 1.71, "density_g_per_cm3": 4.78, "volume_Å3_per_atom": 16.96, "magnetic_order": "none", "dimensions_of_bonding": 3, "is_polar": false, "nearest_neighbours_Å": {"Cu–Cu": 2.5, "Sc–Cu": 2.65, "Cu–Al": 2.76}, "neighbours": {"Sc": "6 Cu (2 at 2.65 and 4 at 2.72 Å), 4 Al at 3.12 Å and 3 Sc (1 at 3.39 and 2 at 3.45 Å)", "Cu": "1 Cu at 2.50 Å, 6 Sc (2 at 2.65 and 4 at 2.72 Å) and 2 Al at 2.76 Å", "Al": "4 Cu at 2.76 Å and 8 Sc at 3.12 Å"}, "shortest_distances_of_other_pairs_Å": {"Al–Al": 3.45}, "lowest_mixture_of_other_formulas": [{"formula": "ScCuAl", "space_group": "P-62m", "share_of_atoms": 0.6, "formation_energy_eV_per_atom": -0.493, "structure_is_by_analogy": true}, {"formula": "ScCu", "space_group": "Pm-3m", "share_of_atoms": 0.4, "formation_energy_eV_per_atom": -0.27, "structure_is_from": "the Materials Project"}], "energy_above_that_mixture_meV_per_atom": 22}, "notes_on_the_results": {"notes": ["The relaxed crystal is itself among the listed phases, one built by analogy with a form of Sc₂Cu₂In.", "No lower state came from starting with parallel or opposed spins."]}, "run_times": {"relaxation_and_ground_state": ["The learned potential PET-MAD, first guess at the structure, which DFT may not use (10 atoms): 15 s on 4 vCPUs (AMD EPYC).", "r²SCAN single point, 11 runs: from 8 s (10 atoms, 192 k-points, light settings) to 35 s (20 atoms, 96 k-points, spin-polarised, light settings) on 4 vCPUs (AMD EPYC), summing to 3.6 min.", "r²SCAN single point (20 atoms, 96 k-points, spin-polarised, light settings): 17 s on 16 vCPUs (AMD EPYC).", "r²SCAN relaxation (10 atoms, 216 k-points, 5 steps): 20 s on 4 vCPUs (AMD EPYC).", "r²SCAN single point with band energies (10 atoms, 252 k-points, bands at 148 k-points): 7 s on 16 vCPUs (AMD EPYC).", "Together these used 23 vCPU-minutes."]}}